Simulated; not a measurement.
{"material": "amorphous Ta₀.₇Si₀.₃O₂.₃₅ on monolayer MoS₂", "family": "amorphous insulators on monolayer channels", "design": {"channel": "MoS2", "host": "Ta", "guest": "Si", "share": 0.3, "nitrogen": 0}, "what": "one cell of amorphous Ta₀.₇Si₀.₃O₂.₃₅", "formula": "Ta22O73Si9", "method": "Quenched from the melt with the learned potential PET-MAD, which also gave the vibrations, and relaxed with its cell in r²SCAN (our DFT code). The gap with vibrations is from one snapshot, so its difference from the gap at rest is noisy. A gap is at Γ. It passes over one filled level for every 20 anions, and up to as many empty ones that are spread over fewer than ten atoms. The optical permittivity is from r²SCAN in VASP.", "check_against_measurements": {"summary": "This method failed its check, against 20 barriers for holes by photoemission on MoS₂ and WS₂ of one or more layers. A change of insulator was 1.31 eV off (root mean square), where 0.5 was allowed and predicting no change gives 1.28. The values were 1.0 eV off, and the worst, one each of TiO₂ and ZnO, 2.5 eV. Three changes of channel on silica were 0.95 eV off, against 0.57. Six conduction edges by internal photoemission were from 0.4 eV too low to 1.4 eV too high. These figures are from before hydrogen was tethered to the anions in the melt. The channel's gap, which the barrier for electrons subtracts, is unchecked, as are the density, the permittivity and the bonds.", "properties": {}}, "caveats": ["By our own rule, a cell is partly crystallised if its cations' strongest Bragg peak is over half a perfect crystal's. Glassy ones have 0.15 to 0.4 of it, and some lie between.", "The hybrid's gaps of these glasses can miss those of real films by about 2 eV either way. Silica's is 9.9 eV against a measured 8.9 (Afanas'ev and Stesmans, 2000)."], "quench_ps": 14.1, "partly_crystallised": false, "density_g_cm3": 5.551, "optical_permittivity_zz": 3.449, "gap_ev": {"r2scan": 4.06, "hse06": 5.158, "dielectric_dependent_pbe0": 6.308, "dielectric_dependent_pbe0_with_vibrations": 6.01}, "cations": {"Si": {"anions_around": 4.0, "median_bond_angstrom": 1.626}, "Ta": {"anions_around": 5.227, "median_bond_angstrom": 1.928}}, "largest_force_left_ev_angstrom": 0.03, "structure_from_learned_potential": {"lattice_angstrom": [[11.697, 0.0, 0.0], [0.0, 11.697, 0.0], [0.0, 0.0, 11.697]], "sites_fractional": [["O", 0.3954, 0.742, 0.5174], ["Si", 0.7287, 0.058, 0.2226], ["Ta", 0.4346, 0.9888, 0.6562], ["O", 0.2275, 0.7032, 0.6259], ["Si", 0.5934, 0.9172, 0.0512], ["O", 0.7983, 0.691, 0.812], ["O", 0.9161, 0.5272, 0.6343], ["Si", 0.2262, 0.8799, 0.0951], ["O", 0.2724, 0.9232, 0.5544], ["O", 0.0169, 0.5831, 0.4216], ["Ta", 0.1219, 0.0291, 0.5255], ["O", 0.3431, 0.1908, 0.8893], ["O", 0.1416, 0.0634, 0.877], ["O", 0.67, 0.5159, 0.7254], ["O", 0.8595, 0.0801, 0.2631], ["Ta", 0.3569, 0.6874, 0.7251], ["O", 0.0784, 0.2132, 0.2858], ["O", 0.0879, 0.2786, 0.8216], ["Ta", 0.932, 0.2073, 0.3469], ["O", 0.9969, 0.6408, 0.9338], ["O", 0.693, 0.1769, 0.1551], ["Ta", 0.9225, 0.2828, 0.8452], ["O", 0.9312, 0.4457, 0.8429], ["O", 0.5174, 0.2496, 0.4306], ["O", 0.6784, 0.1324, 0.6056], ["O", 0.649, 0.0429, 0.3373], ["O", 0.1511, 0.1277, 0.6404], ["O", 0.4105, 0.1246, 0.5729], ["O", 0.2177, 0.2513, 0.1138], ["O", 0.3384, 0.4304, 0.0126], ["Ta", 0.928, 0.5972, 0.7862], ["Ta", 0.5038, 0.1549, 0.9152], ["Ta", 0.9822, 0.7141, 0.0772], ["O", 0.5985, 0.6456, 0.2138], ["O", 0.4601, 0.5877, 0.6679], ["O", 0.5128, 0.0207, 0.0053], ["O", 0.1063, 0.8192, 0.0636], ["Ta", 0.0779, 0.6844, 0.3168], ["O", 0.5148, 0.3822, 0.6143], ["Ta", 0.4402, 0.7219, 0.2111], ["O", 0.7313, 0.4601, 0.5204], ["O", 0.2075, 0.0687, 0.3934], ["O", 0.8443, 0.6195, 0.1187], ["O", 0.199, 0.0021, 0.156], ["O", 0.877, 0.8274, 0.0157], ["Ta", 0.2151, 0.1878, 0.7868], ["Si", 0.4021, 0.5462, 0.97], ["O", 0.7651, 0.2355, 0.4037], ["O", 0.6941, 0.4196, 0.1948], ["Ta", 0.6419, 0.1579, 0.4515], ["Si", 0.4061, 0.4841, 0.357], ["O", 0.3669, 0.1845, 0.2478], ["Ta", 0.8021, 0.8413, 0.8735], ["O", 0.7266, 0.4012, 0.9784], ["O", 0.509, 0.8006, 0.3445], ["Ta", 0.7338, 0.1189, 0.7612], ["O", 0.8889, 0.311, 0.2148], ["O", 0.7673, 0.3013, 0.7772], ["Ta", 0.3665, 0.312, 0.124], ["O", 0.4173, 0.409, 0.2405], ["O", 0.3327, 0.4005, 0.4475], ["O", 0.5287, 0.0598, 0.7647], ["O", 0.8079, 0.579, 0.3604], ["O", 0.8915, 0.2484, 0.9947], ["Ta", 0.4022, 0.2957, 0.5533], ["Ta", 0.8868, 0.4902, 0.4815], ["O", 0.3067, 0.0184, 0.7635], ["O", 0.0272, 0.6978, 0.7102], ["Si", 0.2249, 0.9549, 0.8592], ["O", 0.525, 0.51, 0.9155], ["O", 0.8956, 0.1367, 0.7697], ["Ta", 0.5953, 0.533, 0.5719], ["Si", 0.2646, 0.7882, 0.5195], ["O", 0.9476, 0.8796, 0.8041], ["Si", 0.0493, 0.8341, 0.7248], ["Ta", 0.2167, 0.1359, 0.2398], ["Ta", 0.6374, 0.4142, 0.8445], ["O", 0.51, 0.8348, 0.1182], ["O", 0.4215, 0.8303, 0.7369], ["O", 0.1859, 0.7714, 0.4075], ["O", 0.5409, 0.2916, 0.8213], ["Ta", 0.7749, 0.3038, 0.1069], ["O", 0.2979, 0.2885, 0.6784], ["O", 0.7485, 0.96, 0.7713], ["Ta", 0.7334, 0.5708, 0.2215], ["O", 0.3318, 0.6174, 0.8693], ["O", 0.9884, 0.0993, 0.4634], ["O", 0.5248, 0.5067, 0.4246], ["O", 0.0523, 0.8982, 0.6012], ["Si", 0.5218, 0.7892, 0.4796], ["O", 0.6985, 0.9582, 0.1346], ["O", 0.4948, 0.2505, 0.0494], ["O", 0.9455, 0.3481, 0.4461], ["O", 0.1686, 0.8461, 0.7957], ["O", 0.2959, 0.8024, 0.1845], ["O", 0.6758, 0.1412, 0.9088], ["O", 0.612, 0.6936, 0.5291], ["O", 0.0923, 0.6147, 0.1749], ["O", 0.2878, 0.9092, 0.9732], ["O", 0.6563, 0.8525, 0.9463], ["O", 0.3601, 0.6071, 0.314], ["O", 0.9694, 0.7762, 0.257], ["O", 0.5336, 0.9128, 0.5462], ["O", 0.4155, 0.6272, 0.0791]]}, "structure_after_r2scan": {"lattice_angstrom": [[11.762, 0.035, -0.178], [0.035, 11.777, 0.142], [-0.178, 0.142, 11.669]], "sites_fractional": [["O", 0.3946, 0.7411, 0.5207], ["Si", 0.7287, 0.0625, 0.224], ["Ta", 0.4354, 0.9881, 0.6577], ["O", 0.2298, 0.7037, 0.6294], ["Si", 0.5992, 0.9146, 0.0527], ["O", 0.797, 0.694, 0.8077], ["O", 0.9145, 0.5331, 0.6327], ["Si", 0.2239, 0.8822, 0.0943], ["O", 0.2729, 0.9212, 0.5556], ["O", 0.0196, 0.577, 0.4223], ["Ta", 0.1218, 0.0242, 0.5234], ["O", 0.3416, 0.1885, 0.8845], ["O", 0.1423, 0.0627, 0.8678], ["O", 0.6731, 0.5151, 0.7261], ["O", 0.8593, 0.0848, 0.2668], ["Ta", 0.3648, 0.6848, 0.7237], ["O", 0.0756, 0.2144, 0.2866], ["O", 0.0869, 0.2786, 0.8142], ["Ta", 0.9314, 0.2101, 0.3516], ["O", 0.9938, 0.6389, 0.9367], ["O", 0.6952, 0.1813, 0.1522], ["Ta", 0.9231, 0.2852, 0.8469], ["O", 0.9317, 0.4467, 0.8402], ["O", 0.5186, 0.2519, 0.4308], ["O", 0.6798, 0.1332, 0.6069], ["O", 0.6493, 0.048, 0.3367], ["O", 0.1541, 0.125, 0.6342], ["O", 0.41, 0.1226, 0.569], ["O", 0.2146, 0.2511, 0.1078], ["O", 0.3418, 0.4305, 0.0116], ["Ta", 0.9253, 0.5999, 0.7862], ["Ta", 0.5023, 0.1545, 0.9167], ["Ta", 0.9829, 0.7127, 0.0778], ["O", 0.5974, 0.6441, 0.2213], ["O", 0.4644, 0.583, 0.6683], ["O", 0.5166, 0.0165, 0.0026], ["O", 0.1069, 0.8169, 0.0653], ["Ta", 0.0818, 0.678, 0.3186], ["O", 0.5177, 0.38, 0.6144], ["Ta", 0.4414, 0.7225, 0.2106], ["O", 0.7322, 0.462, 0.5204], ["O", 0.1978, 0.0574, 0.3866], ["O", 0.8401, 0.6275, 0.1154], ["O", 0.1953, 0.0039, 0.1507], ["O", 0.8842, 0.8339, 0.014], ["Ta", 0.2125, 0.1884, 0.7805], ["Si", 0.4053, 0.5466, 0.9717], ["O", 0.7654, 0.2372, 0.4033], ["O", 0.6953, 0.4227, 0.187], ["Ta", 0.6432, 0.1602, 0.4509], ["Si", 0.4047, 0.4831, 0.3538], ["O", 0.3551, 0.1874, 0.2574], ["Ta", 0.8035, 0.8418, 0.8731], ["O", 0.7317, 0.406, 0.9755], ["O", 0.5041, 0.7998, 0.3467], ["Ta", 0.7315, 0.1254, 0.7664], ["O", 0.8899, 0.3184, 0.2186], ["O", 0.7649, 0.3021, 0.7801], ["Ta", 0.3629, 0.31, 0.1252], ["O", 0.4166, 0.4081, 0.2395], ["O", 0.333, 0.4009, 0.4448], ["O", 0.5277, 0.0636, 0.7651], ["O", 0.8113, 0.5742, 0.3559], ["O", 0.8959, 0.2533, 0.9983], ["Ta", 0.4044, 0.2946, 0.552], ["Ta", 0.888, 0.4883, 0.4827], ["O", 0.3097, 0.0142, 0.7624], ["O", 0.0278, 0.6963, 0.7127], ["Si", 0.2252, 0.9544, 0.8551], ["O", 0.5276, 0.5119, 0.9193], ["O", 0.8928, 0.1388, 0.7782], ["Ta", 0.5963, 0.5312, 0.5702], ["Si", 0.2644, 0.7879, 0.5215], ["O", 0.9435, 0.8777, 0.7955], ["Si", 0.0468, 0.8322, 0.7231], ["Ta", 0.2086, 0.1356, 0.2365], ["Ta", 0.6348, 0.4166, 0.8459], ["O", 0.5163, 0.8323, 0.1194], ["O", 0.4275, 0.8268, 0.7382], ["O", 0.1854, 0.7706, 0.4086], ["O", 0.5375, 0.2945, 0.8268], ["Ta", 0.779, 0.3067, 0.1066], ["O", 0.299, 0.2855, 0.6721], ["O", 0.7453, 0.9665, 0.7806], ["Ta", 0.7331, 0.5718, 0.2169], ["O", 0.3347, 0.6167, 0.8679], ["O", 0.9872, 0.0996, 0.4656], ["O", 0.523, 0.5066, 0.4237], ["O", 0.0513, 0.894, 0.5966], ["Si", 0.5192, 0.789, 0.4829], ["O", 0.7006, 0.9614, 0.1385], ["O", 0.4853, 0.2401, 0.0552], ["O", 0.9463, 0.3456, 0.453], ["O", 0.1657, 0.8474, 0.7952], ["O", 0.2999, 0.8064, 0.1842], ["O", 0.6734, 0.145, 0.913], ["O", 0.6108, 0.6923, 0.5311], ["O", 0.0917, 0.6115, 0.1757], ["O", 0.2856, 0.91, 0.9738], ["O", 0.6621, 0.8481, 0.9524], ["O", 0.3569, 0.6062, 0.3105], ["O", 0.9715, 0.7692, 0.257], ["O", 0.5309, 0.9109, 0.5482], ["O", 0.4169, 0.6277, 0.0793]]}, "run_times": ["r²SCAN and HSE06 on the channel in our DFT code, 2 runs (3 to 12 atoms): 8 to 30 s each on 16 vCPUs (AMD EPYC, Intel Xeon).", "melt, quench and vibrations of the glass with PET-MAD, 6 runs (104 atoms): 1,249 to 1,874 s each on 4 vCPUs (AMD EPYC, Intel Xeon).", "r²SCAN relaxation of the glass in our DFT code, 6 runs (104 atoms): 142 to 403 s each on 16 vCPUs (AMD EPYC, Intel Xeon).", "levels of the glass in our DFT code, once with HSE06 and twice with dielectric-dependent PBE0, 6 runs (104 atoms): 232 to 567 s each on 16 vCPUs (AMD EPYC, Intel Xeon).", "melt and quench of the film with PET-MAD, 16 runs (126 atoms): 1,244 to 2,056 s each on 4 vCPUs (AMD EPYC, Intel Xeon).", "relaxation of the sheet on the film with PET-MAD and D3, 16 runs (162 atoms): 260 to 736 s each on 4 vCPUs (AMD EPYC, Intel Xeon).", "r²SCAN+rVV10 relaxation of the stack in our DFT code, 16 runs (162 atoms): 72 to 241 s each on 16 vCPUs (AMD EPYC, Intel Xeon)."]}